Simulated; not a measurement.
{"formula": "CuMg5O6", "space_group": "C2/m", "property": "lattice thermal conductivity", "of": {"temperature_K": 600}, "method": {"name": "the phonons' Boltzmann equation with three-phonon, four-phonon and isotope scattering but none by spins, and wave-like tunnelling between branches, on forces from r²SCAN", "program": "The DFT code, phono3py 4.13 and FourPhonon 1.3, with our own scripts for the force constants", "known_error": "In our test of r²SCAN near 300 K on 44 crystals that are bonded in three dimensions, it lay typically 13% above single crystals' measured values and 50% above polycrystals', and one in ten was off by a factor of 2. None of those was a metal or a magnet, or held hydrogen."}, "notes": ["The crystal is taken as perfectly ordered, and any mixing of its elements on one kind of site, as in a solid solution, would usually lower the conductivity, and greatly if their masses differ widely.", "The conductivity is a mean over directions, for the perfect lattice as it is at 0 K, whether or not that survives to this temperature.", "The force constants were fitted to the forces in 58 randomly displaced supercells, with Born charges found by perturbation theory with PBEsol+U, on the crystal as relaxed in that, with a U of 7 eV on Cu.", "The forces are those of the antiferromagnetic state that was calculated, at 0 K. Heat that the spins carry is left out, and so is their scattering of phonons. That scattering would lower the lattice's part, above all where the spins are disordered. In our test at 300 K, MnF₂, MnO and MnTe, and NiO and Fe₂O₃ with a U, came out at 0.7 to 1.4 times their measured conductivities, but Cr₂O₃ at 3.4 times.", "The strongest bonds set the cubic forces' share, which says little of a loosely held atom.", "The carriers' medians are weighted by the heat that each mode carries, and that of the free path needn't be the product of the other two. These medians follow whichever modes still carry the heat, so more scattering can raise them.", "Branches are counted from the lowest at each wavevector.", "The phonons' mesh has 810 wavevectors, and a listed mode's share of the heat is that of all its equivalent wavevectors together. The modes nearest Γ also stand for the longer waves that the mesh misses, so their shares, and those of the lowest frequencies, depend on the mesh.", "Tunnelling between branches is in the conductivity, and is left out of the shares of the heat and of the medians.", "The grains' walls are taken to scatter every phonon. The values by axis within one grain have the bulk crystal's tunnelling.", "This cell is nearly made up of copies of a smaller one, whose branches it folds together, so tunnelling's share isn't settled. In our test, on structures that a learned potential relaxed and with its forces, practically pure MgO, Si and AlN in cells of 16 to 64 atoms got 11 to 25% less conductivity than in their own cells, and up to 22% of it counted as tunnelling, against under 1%.", "An element's sites are numbered in the order in which the structure lists them.", "The heat capacity and the diffusivity too are the vibrations' alone.", "Wavevectors q are in the reciprocal axes of the conventional cell.", "The remaining notes are on the crystal's structure and ground state.", "r²SCAN can choose the wrong magnetic order, or give one to a crystal that really has none."], "caution": "The crystal's structure or ground state is in some doubt; see the notes after the results.", "structure": {"cell": {"a": 5.244, "b": 8.795, "c": 5.247, "beta": 112.06}, "sites": [["Cu", "2a", 0, 0, 0], ["Mg", "2d", 0, 0.5, 0.5], ["Mg", "4g", 0, 0.3356, 0], ["Mg", "4h", 0, 0.1631, 0.5], ["O", "4i", 0.266, 0, 0.7349], ["O", "8j", 0.2433, 0.1667, 0.2465]], "relaxed_in": "r²SCAN", "starting_structure": "a calculated one from the Alexandria database"}, "values": {"conductivity_W_per_m_K": 6.7, "conductivity_by_axis_W_per_m_K": {"a": 6.3, "b": 6.9, "c": 6.3}, "principal_conductivities_W_per_m_K": [5.9, 6.9, 7.1], "isotopically_pure_conductivity_W_per_m_K": 6.7, "conductivity_in_100_nm_grains_W_per_m_K": 5.0, "conductivity_by_axis_within_one_100_nm_grain_W_per_m_K": {"a": 4.7, "b": 5.2, "c": 4.6}, "frequency_below_which_heat_is_carried_in_100_nm_grains_cm-1": {"50%": 135, "90%": 423}, "percent_of_heat_by_the_lowest_three_branches_in_100_nm_grains": 65, "lattice_thermal_diffusivity_mm2_per_s": 1.6, "isochoric_heat_capacity_MJ_per_m3_K": 4.11, "heat_carriers": {"median_free_path_nm": 18, "median_speed_km_per_s": 5.2, "median_lifetime_ps": 3.6, "percent_of_heat_capacity_that_carries_half_the_heat": 0.44}, "frequency_below_which_heat_is_carried_cm-1": {"50%": 99, "90%": 371}, "percent_of_heat_by_frequency_cm-1": {"0 to 50": 14, "50 to 100": 36, "100 to 150": 20, "150 to 200": 6, "200 to 250": 3, "250 to 300": 5, "300 to 350": 4, "350 to 400": 3, "400 to 450": 3, "450 to 500": 2, "over 500": 3}, "percent_of_heat_by_branch": {"1": 16, "2": 41, "3": 19, "4": 1, "5": 1, "6": 1, "7 to 36": 21}, "modes_that_carry_the_most_heat": [{"branch": 2, "at": "q = (0, 1/5, 0)", "equivalent_wavevectors": 2, "frequency_cm-1": 42, "speed_km_per_s": 5.5, "lifetime_ps": 52, "percent_of_heat": 4.8}, {"branch": 2, "at": "q = (0, 1/5, 1/9)", "equivalent_wavevectors": 4, "frequency_cm-1": 64, "speed_km_per_s": 5.9, "lifetime_ps": 25, "percent_of_heat": 4.5}, {"branch": 2, "at": "q = (1/9, 1/5, 0)", "equivalent_wavevectors": 4, "frequency_cm-1": 63, "speed_km_per_s": 5.9, "lifetime_ps": 24, "percent_of_heat": 4.3}, {"branch": 1, "at": "q = (1/9, 0, −1/9)", "equivalent_wavevectors": 2, "frequency_cm-1": 47, "speed_km_per_s": 5.4, "lifetime_ps": 48, "percent_of_heat": 4.2}, {"branch": 2, "at": "q = (1/9, 0, −1/9)", "equivalent_wavevectors": 2, "frequency_cm-1": 47, "speed_km_per_s": 5.4, "lifetime_ps": 42, "percent_of_heat": 3.8}, {"branch": 3, "at": "q = (0, 0, 1/9)", "equivalent_wavevectors": 2, "frequency_cm-1": 71, "speed_km_per_s": 9.1, "lifetime_ps": 13, "percent_of_heat": 3.1}, {"branch": 3, "at": "q = (1/9, 0, 0)", "equivalent_wavevectors": 2, "frequency_cm-1": 70, "speed_km_per_s": 9.0, "lifetime_ps": 12, "percent_of_heat": 2.9}, {"branch": 3, "at": "q = (1/9, 1/5, −1/9)", "equivalent_wavevectors": 4, "frequency_cm-1": 99, "speed_km_per_s": 8.4, "lifetime_ps": 5.1, "percent_of_heat": 1.9}], "heat_capacity_weighted_anharmonic_linewidth_percent_of_frequency": 3.5, "cubic_forces_at_classical_thermal_displacements_percent_of_harmonic": 20, "four_phonon_percent_of_heat_carrying_phonons_scattering": 13, "tunnelling_percent_of_conductivity": null}, "ground_state": {"method": "r²SCAN", "program": "dft", "energy_above_hull_meV_per_atom": 42, "magnetic_order": "antiferromagnetic"}, "notes_on_the_results": {"notes": ["The direction of the lowest principal value lies 34° from a.", "The conductivity would be 16% higher without four-phonon scattering, and unchanged in the relaxation-time approximation.", "Our own correction for the longest sound waves, which phono3py's mesh samples poorly, gives 13% of the conductivity.", "Tunnelling isn't calculated again for the mean values without four-phonon scattering, with one isotope of each element and in grains, but is held at 1.2 W/(m K).", "By the fitted force constants, the lowest optical mode at Γ is 186 cm⁻¹, with 73% of its kinetic energy on Cu, 15% on Mg and 13% on O; and the lowest mode of the waves that double the cell, at q = (0, 0, 1/2), is 140 cm⁻¹, moving the atoms mostly along a, with 71% of its kinetic energy on Cu and 19% on Mg (19% on Mg2).", "A separate calculation of its harmonic spectrum, by frozen waves, found no imaginary mode at its own wavevectors.", "The remaining notes are on the crystal's structure and ground state.", "Without a U, the gap in r²SCAN of a compound with moments on an open d shell can be several times too narrow."]}, "run_times": {"this_property": ["Drawing of randomly displaced supercells: 3 s on 4 vCPUs (Intel Xeon).", "r²SCAN single point, 62 runs (spin-polarised): from 24 s (72 atoms, 2×2×2 k-mesh) to 2.9 min (120 atoms, 18 k-points) on 16 vCPUs (AMD EPYC), summing to 60 min.", "PBEsol+U single point, 4 runs (24 atoms, spin-polarised): from 11 s (32 k-points, light settings) to 24 s (42 k-points) on 4 vCPUs (AMD EPYC), summing to 65 s.", "PBEsol+U single point (24 atoms, 180 k-points, spin-polarised): 15 s on 16 vCPUs (AMD EPYC).", "PBEsol+U search for the lowest filling of the orbitals, 2 runs (24 atoms, 12 k-points, spin-polarised, light settings): 5 to 34 s each on 4 vCPUs (AMD EPYC).", "PBEsol+U relaxation (24 atoms, 42 k-points, spin-polarised, 6 steps): 15 s on 16 vCPUs (AMD EPYC).", "PBEsol+U single point with band energies, 3 runs (24 atoms, 180 k-points, spin-polarised): from 14 s (bands at 17 k-points) to 23 s (bands at 79 k-points) on 16 vCPUs (AMD EPYC), summing to 54 s.", "PBEsol+U DFPT permittivity and Born charges with their ground state (24 atoms, 75 k-points, 144-point k-mesh for the field's response in a reduced basis, spin-polarised): 4.4 min on 16 vCPUs (AMD EPYC).", "phono3py and FourPhonon, phonon Boltzmann transport with three-phonon scattering and randomly sampled four-phonon processes, after a fit of force constants to given forces (12 atoms, 810 three-phonon q-points): 7.4 min on 16 vCPUs (Intel Xeon).", "Together these used 20 vCPU-hours."]}}